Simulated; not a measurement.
{"formula": "Cd2Re2O7", "space_group": "I-4m2", "property": "relaxed structure and ground state", "method": {"name": "PBE", "program": "dft", "in_general": "The crystal is relaxed with density functional theory in a plane-wave PAW code, using PBE, a GGA functional, with spin. DFT starts from a learned potential's guess (PET-MAD or PET-OMat) where that lies near the starting structure, and from the starting structure too where the guess goes far. A few collinear magnetic orders are tried wherever a moment survives, and the relaxation keeps the starting symmetry unless such an order lowers it. All this is at 0 K, for perfectly ordered crystals, without zero-point energy, spin–orbit coupling, a Hubbard U or long-range dispersion forces."}, "structure": {"cell": {"a": 7.316, "c": 10.376}, "sites": [["Cd", "8i", 0.2368, 0, 0.861], ["Re", "8i", 0.2513, 0, 0.3765], ["O", "2a", 0, 0, 0], ["O", "2c", 0, 0.5, 0.25], ["O", "4e", 0, 0, 0.2953], ["O", "4f", 0, 0.5, 0.5811], ["O", "8g", 0.3211, 0.3211, 0], ["O", "8h", 0.3008, 0.8008, 0.25]], "relaxed_in": "PBE", "starting_structure": "a measured one from the Crystallography Open Database", "before_relaxation": {"space_group": "Fd-3m", "origin_choice": 2, "cell": {"a": 10.219}, "sites": [["Cd", "16c", 0, 0, 0], ["Re", "16d", 0.5, 0.5, 0.5], ["O", "8a", 0.125, 0.125, 0.125], ["O", "48f", 0.4411, 0.125, 0.125]]}}, "values": {"volume_Å3_per_atom": 12.62, "density_g_per_cm3": 8.48, "formation_energy_eV_per_atom": -1.358, "band_gap_eV": 0.0, "magnetic_order": "none"}, "measured": ["Measured at an unlisted temperature, in space group Fd-3m: a = 10.219 Å (Donohue et al., Inorganic Chemistry 4, 1152, 1965; COD 4344503). The relaxed volume is 4.1% larger. The relaxed crystal is less symmetric than the measured one: its cell's shape differs by strains of up to 0.2%, and its atoms are displaced by up to 0.21 Å."], "notes_on_the_results": {"notes": ["Relaxed Cd₂Re₂O₇: space group I-4m2, 22 atoms in the primitive cell, 12.62 Å³ per atom, 8.48 g/cm³", "The crystal began in space group Fd-3m with 22 atoms in the primitive cell, and lost some of that symmetry.", "Neighbours: Cd has 8 O (5 at 2.24 to 2.50 and 3 at 2.82 to 2.99 Å). Re has 6 O at 1.87 to 2.02 Å [ReO₆ octahedron, angles 84 to 96°]. O1 and O2 have 4 Cd at 2.24 to 2.25 Å. O3 and O6 have 2 Re at 1.99 to 2.02 Å (131 to 134° apart) and 2 Cd at 2.37 to 2.50 Å. O4 and O5 have 2 Re at 1.87 to 1.91 Å (146 to 153° apart) and 2 Cd at 2.82 to 2.99 Å. The shortest Cd–Cd distance is 3.47 Å, Cd–Re 3.53 Å and Re–Re 3.64 Å.", "Formation energy: −1.358 eV per atom, from hcp Cd (space group P6_3/mmc), hcp Re (space group P6_3/mmc) and O₂ molecules.", "Magnetism: no moments. This structure was reached by a start whose moments died as it relaxed, and no other start with spin was tried on it.", "This is the lowest state found from 14 collinear starts. On the structure relaxed from parallel spins, rougher runs with fewer k-points give the states these energies in meV per Re, by the share of Re–Re pairs that are opposed: 1/3 at 3.66 Å and 2/3 at 6.33 Å (0.6 μB on Re), −11.1; parallel (0.2 μB on Re), 0; 2/3 at 3.66 Å and 2/3 at 6.33 Å (0.4 μB on Re), +0.3; half at 3.66 Å and half at 6.33 Å (0.4 μB on Re), +1.5. With each relaxed and with the full k-points, this state lies 122 meV per Re below parallel spins. Parallel spins relaxed to another structure, so that difference includes the change of structure. The list leaves out further states, from +14.5 up.", "Band gap (PBE): none, as the valence and conduction bands overlap, by at least 0.29 eV. The density of states at the Fermi level, averaged over about 0.1 eV, is 0.22 per eV per atom."]}, "run_times": {"this_calculation": ["PBE single point, 17 runs: from 6 s (22 atoms, 4×4×4 k-mesh, light settings) to 38 s (44 atoms, 32 k-points, spin-polarised, light settings) on 4 vCPUs (AMD EPYC), summing to 4.2 min.", "PBE single point, 2 runs: 28 s (22 atoms, 7×7×7 k-mesh) and 33 s (44 atoms, 150 k-points) on 16 vCPUs (Intel Xeon).", "PBE relaxation, 3 runs (spin-polarised): from 6 s (22 atoms, 5×5×5 k-mesh, 5 steps) to 2.5 min (44 atoms, 72 k-points, 10 steps) on 16 vCPUs, summing to 4.0 min.", "PBE relaxation (22 atoms, 5×5×5 k-mesh, 4 steps): 8 s on 4 vCPUs (AMD EPYC).", "PBE relaxation, 3 runs: from 28 s (22 atoms, 5×5×5 k-mesh, 4 steps) to 47 min (44 atoms, 72 k-points, spin-polarised, 14 steps) on 16 vCPUs, summing to 92 min.", "PBE single point, 2 runs: 27 s (22 atoms, 7×7×7 k-mesh) and 6.0 min (44 atoms, 245 k-points, spin-polarised) on 16 vCPUs.", "PBE single point with band energies, 3 runs (22 atoms, 200 k-points): from 23 s (bands at 9 k-points) to 2.4 min (bands at 249 k-points) on 16 vCPUs (Intel Xeon), summing to 3.2 min.", "Together these used 29 vCPU-hours."]}}